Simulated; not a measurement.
{"formula": "NaAsSe2", "space_group": "Pbca", "property": "relaxed structure and ground state", "method": {"name": "r²SCAN+D3", "program": "dft", "in_general": "The crystal is relaxed with density functional theory in a plane-wave PAW code, using r²SCAN+D3, with spin. That is r²SCAN, a meta-GGA functional, with the D3(BJ) correction for dispersion forces. DFT starts from a learned potential's guess (PET-MAD or PET-OMat) where that lies near the starting structure, and from the starting structure too where the guess goes far. A few collinear magnetic orders are tried wherever a moment survives, and the relaxation keeps the starting symmetry unless such an order lowers it. All this is at 0 K, for perfectly ordered crystals, without zero-point energy, spin–orbit coupling or a Hubbard U. D3 adds an attraction between pairs of atoms, whose strength goes by their elements and their numbers of neighbours. It is used with Becke–Johnson damping and without its three-body term. D4 has one, but its pair terms differ too, since they depend on charges and have other fitted numbers. In the binding between layers, chains or molecules, that difference outweighed the triples in about half of 38 crystals that we compared. For some elements the pairs' strength can change abruptly with the number of neighbours, which put steps of up to 75 meV per atom in the energies of their measured crystals as we scaled the cells. Such steps turned up with Cr, Mn, Fe, Co, Ni, Ge, Mo, Tc, Ru, Pd, In, Sn, W, Re, Tl and Pb, though seldom with some of them."}, "structure": {"cell": {"a": 5.8, "b": 23.989, "c": 11.788}, "sites": [["Na", "8c", 0.2197, 0.251, 0.1238], ["Na", "8c", 0.2385, 0.4984, 0.6247], ["As", "8c", 0.2086, 0.6087, 0.855], ["As", "8c", 0.2447, 0.1422, 0.3549], ["Se", "8c", 0.1671, 0.1254, 0.1517], ["Se", "8c", 0.2195, 0.2383, 0.3738], ["Se", "8c", 0.2146, 0.1247, 0.6516], ["Se", "8c", 0.2383, 0.5127, 0.8746]], "relaxed_in": "r²SCAN+D3", "starting_structure": "a measured one from the Crystallography Open Database", "before_relaxation": {"space_group": "Pbca", "cell": {"a": 5.83, "b": 24.27, "c": 11.82}, "sites": [["Na", "8c", 0.199, 0.2481, 0.1247], ["Na", "8c", 0.2401, 0.5007, 0.6266], ["As", "8c", 0.2122, 0.6122, 0.8565], ["As", "8c", 0.2252, 0.1385, 0.3559], ["Se", "8c", 0.1426, 0.1219, 0.1553], ["Se", "8c", 0.2031, 0.2331, 0.3734], ["Se", "8c", 0.2068, 0.1284, 0.6553], ["Se", "8c", 0.2405, 0.5182, 0.8761]]}}, "values": {"volume_Å3_per_atom": 25.63, "density_g_per_cm3": 4.14, "formation_energy_eV_per_atom": -0.654, "band_gap_eV": 1.27, "least_direct_gap_eV": 1.27, "magnetic_order": "none"}, "measured": ["Measured at an unlisted temperature: a = 5.830 Å, b = 24.270 Å and c = 11.820 Å (Eisenmann and Schäfer, Zeitschrift für anorganische und allgemeine Chemie 456, 87, 1979; COD 1527333). The relaxed volume is 1.9% smaller. In the measured cell, the relaxed fractional coordinates put every atom within 0.18 Å of its measured place."], "notes_on_the_results": {"notes": ["Relaxed NaAsSe₂: space group Pbca, 64 atoms in the primitive cell, 25.63 Å³ per atom, 4.14 g/cm³", "Neighbours: Na1 and Na2 have 6 Se at 2.91 to 3.06 Å [NaSe₆ octahedron, angles 77 to 105°]. As1 and As2 have 3 Se at 2.32 to 2.49 Å [AsSe₃ trigonal pyramid]. Se1 and Se3 have 2 As at 2.47 to 2.49 Å (101° apart) and 2 Na at 3.00 to 3.06 Å. Se2 and Se4 have 1 As at 2.32 Å and 4 Na at 2.91 to 2.97 Å.", "Formation energy: −0.654 eV per atom, from bcc Na (space group Im-3m), grey As (space group R-3m) and trigonal Se (space group P3_121).", "Magnetism: no moments survive from a start with parallel spins.", "Band gap (r²SCAN+D3): 1.27 eV, direct, at Γ."]}, "run_times": {"this_calculation": ["The learned potential PET-MAD, first guess at the structure, which DFT may not use (64 atoms): 12 s on 4 vCPUs (Intel Xeon).", "r²SCAN+D3 single point, 2 runs (64 atoms): 90 s (30 k-points) and 2.1 min (8 k-points, spin-polarised) on 16 vCPUs (Intel Xeon).", "r²SCAN+D3 relaxation (64 atoms, 8 k-points, 7 steps): 68 s on 16 vCPUs (AMD EPYC).", "r²SCAN+D3 single point with band energies, 3 runs (64 atoms, 8 k-points): from 39 s (bands at 6 k-points) to 89 s (bands at 44 k-points) on 16 vCPUs (AMD EPYC), summing to 3.3 min.", "s-dftd3, D3 dispersion energies at several volumes (64 atoms): 1 s on 4 vCPUs (Intel Xeon).", "Together these used 2.2 vCPU-hours."]}}